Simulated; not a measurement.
{"formula": "Y2CrO6", "space_group": "I-42m", "property": "band gap", "method": {"name": "HSE06, without phonons or spin–orbit coupling, but for the values that name the coupling", "program": "dft", "known_error": "We have no test on chromates, and in our tests on 35 oxides of other early transition metals with wide gaps, HSE06 lay 1.0 eV above the measured edge of absorption on average."}, "notes": ["The chromate ion also absorbs light below this gap, by an excitation within the ion, so the gap is no edge of absorption.", "Coordinates of k are in the reciprocal axes of the conventional cell."], "caution": "The crystal's structure or ground state is in some doubt; see the notes after the results.", "structure": {"cell": {"a": 4.058, "c": 14.784}, "sites": [["Y", "4e", 0, 0, 0.3192], ["Cr", "2a", 0, 0, 0], ["O", "4d", 0, 0.5, 0.25], ["O", "8i", 0.2285, 0.2285, 0.0661]], "relaxed_in": "r²SCAN", "starting_structure": "a calculated one, made by putting other elements into a structure from the Materials Project or the Crystallography Open Database and relaxing it with the learned potential PET-OMat"}, "values": {"band_gap_eV": 3.69, "gap_type": "indirect", "valence_top_at": "zone-boundary point k = (0.5, 0.5, 0)", "conduction_bottom_at": "Γ", "least_direct_gap_eV": 3.96, "least_direct_gap_at": "Γ", "band_gap_with_spin_orbit_eV": 3.69}, "ground_state": {"method": "r²SCAN", "program": "dft", "energy_above_hull_meV_per_atom": 8, "band_gap_eV": 2.62, "magnetic_order": "none"}, "notes_on_the_results": {"notes": ["Spin–orbit coupling doesn't change the gap in r²SCAN on this structure, and so is taken not to change HSE06's.", "The remaining notes are on the crystal's structure and ground state.", "The crystal lies 8 meV per atom above another structure of this formula, one built by analogy with a form of La₂CrO₆, in space group C2/c."]}, "run_times": {"this_property": ["HSE06 single point with band energies (9 atoms, 72 k-points, bands at 4 k-points): 19 s on 16 vCPUs (AMD EPYC).", "r²SCAN+SOC single point with band energies (9 atoms, 72 k-points, with a search for the band edges over many further k-points): 11 s on 16 vCPUs (AMD EPYC).", "Together these used 8.0 vCPU-minutes.", "Of these, the runs added for a study of the band edges with spin–orbit coupling (methods run: r²SCAN+SOC) used 2.9 vCPU-minutes.", "A calculation may also rest on runs that weren't added for it."]}}